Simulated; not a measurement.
{"formula": "Ca3Cu6As5", "space_group": "Pmmn", "property": "relaxed structure and formation energy", "method": {"name": "r²SCAN", "program": "dft", "known_error": "On compounds other than oxides and halides in our tests, it missed measured formation enthalpies by 0.06 eV per atom and volumes by 1.6% on average. Its competing phases and elements may have used any of our builds. Put on one zero, their energies agreed within 0.13 meV per atom in nine of ten, but about one magnetic run in fifty ended in another state."}, "notes": ["A learned potential took the relaxation's first steps, and DFT finished it. No distortion of lower symmetry was looked for, except any that an order of spins or orbitals brings, so the crystal may be unstable against one.", "The hull is built from a list of measured and predicted phases of these elements, in the same method. Most of those were relaxed by a learned potential and then loosely by DFT, which in a few left the potential's cell as it was.", "In our tests the cohesive energies of 22 transition metals missed by 0.4 eV per atom on average, and a compound carries its elements' errors in proportion.", "The states at the Fermi level are averaged over about 0.1 eV.", "A label such as Ca1 counts that element's sites, in the structure's order.", "The formation energy is relative to fcc Ca, fcc Cu and black As (not its usual form).", "Our list of phases has no other structure of this formula, so none was compared."], "structure": {"origin_choice": 2, "cell": {"a": 3.97, "b": 12.086, "c": 10.2}, "sites": [["Ca", "2a", 0.25, 0.25, 0.2453], ["Ca", "4e", 0.25, 0.5882, 0.25], ["Cu", "2b", 0.25, 0.75, 0.499], ["Cu", "2b", 0.25, 0.75, 0.9929], ["Cu", "4e", 0.25, 0.0831, 0.0027], ["Cu", "4e", 0.25, 0.5699, 0.6175], ["As", "2a", 0.25, 0.25, 0.8657], ["As", "4e", 0.25, 0.1188, 0.5135], ["As", "4e", 0.25, 0.5806, 0.8537]], "relaxed_in": "r²SCAN", "before_relaxation": {"source": "a calculated one from the Alexandria database", "space_group": "Pmmn", "origin_choice": 2, "cell": {"a": 4.031, "b": 12.205, "c": 10.183}, "sites": [["Ca", "2a", 0.25, 0.25, 0.2433], ["Ca", "4e", 0.25, 0.5859, 0.2491], ["Cu", "2b", 0.25, 0.75, 0.4959], ["Cu", "2b", 0.25, 0.75, 0.9979], ["Cu", "4e", 0.25, 0.0841, 0.0008], ["Cu", "4e", 0.25, 0.5703, 0.6173], ["As", "2a", 0.25, 0.25, 0.8599], ["As", "4e", 0.25, 0.1181, 0.5138], ["As", "4e", 0.25, 0.5819, 0.8554]]}}, "values": {"formation_energy_eV_per_atom": -0.614, "energy_above_hull_meV_per_atom": 8, "cohesive_energy_eV_per_atom": 3.75, "band_gap_eV": 0.0, "states_at_fermi_level_per_eV_per_atom": 0.28, "unenhanced_sommerfeld_coefficient_mJ_per_K2_per_mol_of_atoms": 0.67, "density_g_per_cm3": 5.95, "volume_Å3_per_atom": 17.48, "magnetic_order": "none", "dimensions_of_bonding": 3, "is_polar": false, "nearest_neighbours_Å": {"Cu–As": 2.41, "Cu–Cu": 2.49, "Ca–As": 3.02}, "neighbours": {"Ca1": "6 As (4 at 3.02 and 2 at 3.16 Å) and 10 Cu at 3.14 to 3.28 Å [CaAs₆ trigonal prism]", "Ca2": "6 As (2 at 3.03, 2 at 3.04 and 2 at 3.15 Å) and 7 Cu at 3.07 to 3.27 Å [CaAs₆ trigonal prism; 1 more As at 3.67 Å]", "Cu1": "2 Cu at 2.49 Å, 4 As at 2.54 Å and 4 Ca (2 at 3.21 and 2 at 3.28 Å)", "Cu2": "4 As (2 at 2.45 and 2 at 2.49 Å), 4 Cu at 2.83 Å and 2 Ca at 3.14 Å [CuAs₄ tetrahedron]", "Cu3": "4 As (1 at 2.45, 2 at 2.47 and 1 at 2.50 Å) and 4 Cu (2 at 2.82 and 2 at 2.83 Å) [CuAs₄ tetrahedron]", "Cu4": "4 As (1 at 2.41, 2 at 2.46 and 1 at 2.52 Å), 1 Cu at 2.49 Å and 2 Ca at 3.07 Å [CuAs₄, with angles of 89, 107, 118 and 122°]", "As1": "4 Cu at 2.45 Å and 4 Ca at 3.03 Å", "As2": "5 Cu (2 at 2.46, 1 at 2.52 and 2 at 2.54 Å) and 3 Ca (2 at 3.15 and 1 at 3.16 Å)", "As3": "5 Cu at 2.41 to 2.50 Å and 4 Ca (2 at 3.02 and 2 at 3.04 Å)"}, "shortest_distances_of_other_pairs_Å": {"Ca–Ca": 3.91}, "lowest_mixture_of_other_formulas": [{"formula": "CaCu4As2", "space_group": "P4_2/mnm", "share_of_atoms": 0.4, "formation_energy_eV_per_atom": -0.422, "structure_is_by_analogy": true}, {"formula": "Ca2Cu3As4", "space_group": "C222", "share_of_atoms": 0.386, "formation_energy_eV_per_atom": -0.649, "structure_is_from": "our own calculations"}, {"formula": "CaCuAs", "space_group": "P6_3/mmc", "share_of_atoms": 0.214, "formation_energy_eV_per_atom": -0.946, "structure_is_from": "the Materials Project"}], "energy_above_that_mixture_meV_per_atom": 8}, "notes_on_the_results": {"notes": ["Through its 6 As, Ca1 shares edges with 4 Ca and 10 Cu, and corners with 8 Ca (Ca–As–Ca 136 to 140°) and 10 Cu. Through its 6 As, Ca2 shares faces with 2 Ca, edges with 2 Ca and 8 Cu, and corners with 6 Ca (Ca–As–Ca 134 to 140°) and 12 Cu. Through its 4 As, each Cu shares edges with 4 to 5 Ca and 3 to 4 Cu, and corners with 3 to 8 Ca and 6 to 10 Cu (Cu–As–Cu 107 to 139°).", "No lower state came from starting with parallel spins."]}, "run_times": {"relaxation_and_ground_state": ["The learned potential PET-MAD, first guess at the structure, which DFT may not use (28 atoms): 20 s on 4 vCPUs (AMD EPYC).", "r²SCAN single point (28 atoms, 20 k-points, spin-polarised): 48 s on 4 vCPUs (Intel Xeon).", "r²SCAN single point, 4 runs (28 atoms): from 15 s (84 k-points, spin-polarised, light settings) to 36 s (192 k-points) on 16 vCPUs, summing to 90 s.", "r²SCAN relaxation (28 atoms, 84 k-points, 6 steps): 48 s on 16 vCPUs (Intel Xeon).", "r²SCAN single point with band energies (28 atoms, 96 k-points, bands at 117 k-points): 75 s on 16 vCPUs (Intel Xeon).", "Together these used 61 vCPU-minutes."]}}